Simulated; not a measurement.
{"formula": "RbEuP4O12", "space_group": "P2_1/c", "property": "Mössbauer parameters", "of": {"nucleus": "151Eu"}, "method": {"name": "r²SCAN", "program": "dft", "known_error": "In our tests its isomer shifts missed 26 measured ones by 1.3 mm/s on average, of a range of 14."}, "notes": ["The parameters are for atoms at rest. Velocities are for the γ ray of 21.54 keV. The coupling is eQVzz, for the ground level's tabulated quadrupole moment Q of +903 mb (Stone, IAEA, INDC(NDS)-0833, 2021).", "The isomer shift is against EuF₃, from the density at the nucleus by a straight line that is fitted to the measured shifts of 26 sites. It spreads the shifts of Eu(II) about half as widely again as they are measured. For Eu(III) it has held only in oxides and a fluoride. Beside Cl and Br, r²SCAN left that ion partly divalent, and its shift 4 mm/s too low. We haven't compared this nucleus's calculated couplings with measured ones.", "Spin–orbit coupling is left out, which can move the gradients at and beside Eu. In our tests it moved some heavy elements' by next to nothing, and Bi's in Bi₂Se₃ by over half.", "The gradients are those of the magnetic state, whose order, uneven filling of the orbitals or slight distortion can give a site a gradient or an asymmetry that the structure's symmetry forbids.", "The line was fitted to shifts from −13.6 to +0.8 mm/s, so one outside that range may be further off.", "The remaining notes are on the crystal's structure and ground state.", "r²SCAN puts Eu's filled 4f levels too high, which narrows the gap of a compound of divalent Eu or closes it, and its volume can be 5% too small. It also binds trivalent Eu too weakly, by about 0.6 eV for each Eu atom beyond its usual error, in our test against measurement.", "Beside the open 4f shell of trivalent Ce, Eu or Yb, the gap in r²SCAN usually opens at the 4f levels, and was 4 to 8 times too narrow in our tests on five oxides.", "r²SCAN can choose the wrong magnetic order, or give one to a crystal that really has none."], "caution": "The crystal's structure or ground state is in some doubt; see the notes after the results.", "values": {"sites": {"Eu": {"isomer_shift_mm_per_s": 1.6, "quadrupole_coupling_mm_per_s": null}}}, "structure": {"cell": {"a": 10.435, "b": 8.991, "c": 12.853, "beta": 124.84}, "sites": [["Rb", "4e", 0.241, 0.0654, 0.044], ["Eu", "4e", 0.316, 0.7264, 0.8156], ["P", "4e", 0.0241, 0.0261, 0.275], ["P", "4e", 0.1983, 0.6054, 0.0212], ["P", "4e", 0.3212, 0.1726, 0.362], ["P", "4e", 0.3843, 0.0943, 0.7397], ["O", "4e", 0.0389, 0.546, 0.8963], ["O", "4e", 0.0676, 0.5838, 0.713], ["O", "4e", 0.1333, 0.5948, 0.3053], ["O", "4e", 0.1531, 0.1562, 0.3385], ["O", "4e", 0.1625, 0.7084, 0.0922], ["O", "4e", 0.2628, 0.0508, 0.5946], ["O", "4e", 0.2749, 0.2081, 0.7522], ["O", "4e", 0.3017, 0.6586, 0.9841], ["O", "4e", 0.3656, 0.0326, 0.3282], ["O", "4e", 0.422, 0.5373, 0.3229], ["O", "4e", 0.4248, 0.2427, 0.4886], ["O", "4e", 0.4837, 0.6788, 0.7455]], "relaxed_in": "r²SCAN", "starting_structure": "a calculated one from the Materials Project"}, "ground_state": {"method": "r²SCAN", "program": "dft", "energy_above_hull_meV_per_atom": 0, "magnetic_order": "ferromagnetic", "kind_of_order_is_decided_in_this_method": false}, "notes_on_the_results": {"notes": ["At Eu the calculation gives a quadrupole coupling eQVzz of +12.71 mm/s, from Vzz = +10.1 at 62° to its shortest bond (to O) and η = 0.79, with Vzz in 10²¹ V/m².", "No quadrupole coupling is given as a value, since the f shell isn't half full, and this calculation can't be relied on for which of its orbitals are filled.", "No hyperfine field is given, since in our tests at Eu and Gd its contact part was 3 to 8 times the whole measured field.", "The remaining notes are on the crystal's structure and ground state.", "Its Eu has a moment of about 6 μB, which marks it as trivalent, or nearly so. The real trivalent ion has no moment in its ground state, since its orbital moment, which is left out here, cancels its spin. r²SCAN also puts its one empty majority-spin 4f level at or just above the Fermi level, which closes any real gap or makes it far too narrow.", "The magnetic order is undecided, since the lowest states are too close to rank with confidence."]}, "run_times": {"this_property": ["r²SCAN single point with electric field gradients (72 atoms, 48 k-points, spin-polarised): 8.9 min on 16 vCPUs (AMD EPYC)."]}}